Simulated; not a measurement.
{"formula": "Y5Pt2In4", "space_group": "Pbam", "property": "core-level shift in X-ray photoemission", "of": {"line": "Pt 4f", "reference": "platinum, in space group 225"}, "method": {"name": "r²SCAN without spin–orbit coupling, with a core electron lifted to the Fermi level on one atom in a supercell of 88 atoms, and the valence electrons relaxed (ΔSCF). Our own script subtracts the reference crystal's result", "program": "VASP 6.6.1", "known_error": "In our tests on 43 lines of metals it missed the measured shifts by 0.3 eV on average, and Pd's and Pt's in intermetallics were about 0.6 too high."}, "notes": ["A positive shift is a higher binding energy than the reference's. The initial-state part is from the level's depth in the ground state, and the screening part is positive where the hole is screened less well than in the reference. Satellites, vibrations and surfaces are left out.", "The level's depth is from the crystal's own cell, and the screening part from two runs of the supercell with the same settings, with the hole and without. There the hole's atom is a species of its own, and the others may have softer PAW files.", "The reference was calculated at its measured structure."], "values": {"binding_energy_from_the_fermi_level_eV": 71.92, "binding_energy_shift_eV": 0.85, "initial_state_part_eV": 0.1, "screening_part_eV": 0.75, "counted_from": "the Fermi level", "reference_counted_from": "the Fermi level"}, "structure": {"cell": {"a": 8.072, "b": 18.184, "c": 3.658}, "sites": [["Y", "2a", 0, 0, 0], ["Y", "4g", 0.1149, 0.4155, 0], ["Y", "4g", 0.2418, 0.2209, 0], ["Pt", "4h", 0.0236, 0.3039, 0.5], ["In", "4h", 0.0762, 0.851, 0.5], ["In", "4h", 0.2105, 0.5681, 0.5]], "relaxed_in": "r²SCAN", "starting_structure": "a calculated one from the Materials Cloud three-dimensional crystals database, as copied in the data set Massive Atomic Diversity"}, "ground_state": {"method": "r²SCAN", "program": "our DFT code", "energy_above_hull_meV_per_atom": 0, "magnetic_order": "none"}, "run_times": {"this_property": ["VASP, r²SCAN ground state with its core levels, 2 runs: 17 s (1 atom, 24×24×24 k-mesh) and 2.2 h (22 atoms, 180 k-points) on 16 vCPUs (AMD EPYC).", "VASP, r²SCAN ΔSCF core-level binding energy from a ground state and a core-hole run, 2 runs: 4.8 min (27 atoms, 4×4×4 k-mesh) and 40 min (88 atoms, 16 k-points) on 16 vCPUs (AMD EPYC).", "Together these used 47 vCPU-hours.", "Its runs, timed or not, include those on its reference."]}}